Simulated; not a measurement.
{"formula": "LiCa4B3N6", "space_group": "Im-3m", "property": "surface energy and band edges", "of": {"face": "(3 1 0)", "terminations": ["LiBN2 (out of LiCa2BN2), with N at 0.70 Å, Ca2B (out of Ca2B2) at 1.12 Å, N at 1.54 Å, N at 2.10 Å, LiCa2BN2 at 2.24 Å and N at 2.94 Å beneath it as cut", "N, with B (out of Ca2B2) at 1.26 Å, N at 2.24 Å, 2 Ca (out of LiCa2BN2) at 2.38 Å and N at 2.53 Å beneath it as cut"]}, "method": {"name": "r²SCAN on a slab", "program": "dft"}, "notes": ["The cut isn't flat, but goes round some atoms.", "The cut breaks 22.7 Ca–N (2.54 Å) and 5.0 Li–N (2.21 Å) bonds per nm², for the two new faces together.", "The slab's two sides differ, so its energy and stress are their means, and any pair of numbers is in the order of the terminations.", "The slab is bare and stoichiometric. A learned potential (PET-OMat) chose its cut and starting positions, from which r²SCAN relaxed it, with its middle held.", "The remaining notes are on the crystal's structure and ground state.", "The gap in r²SCAN is typically 20 to 30% too narrow, by our tests."], "caution": "Some of these results are doubtful; see the notes after them.", "structure": {"cell": {"a": 7.085}, "sites": [["Li", "2a", 0, 0, 0], ["Ca", "8c", 0.25, 0.25, 0.25], ["B", "6b", 0, 0.5, 0.5], ["N", "12e", 0.312, 0, 0]], "relaxed_in": "r²SCAN", "starting_structure": "a measured one from the Crystallography Open Database", "slab": {"atoms": 112, "thickness_A": 17.9, "surface_cell": {"a": 7.09, "b": 11.75, "gamma": 107.5}}}, "values": {"mean_surface_energy_J_per_m2": null, "ionisation_energy_eV": null, "electron_affinity_eV": null}, "ground_state": {"method": "r²SCAN", "program": "dft", "energy_above_hull_meV_per_atom": 0, "magnetic_order": "none"}, "notes_on_the_results": {"notes": ["More than 3.5 Å below the face, neighbouring atoms move 0.5 Å against each other as the slab relaxes, so it may no longer be a piece of this crystal. So its figures are unreliable, and none is given as a value."], "on_the_method": {"known_error": "None applies, since it gives no value."}}, "run_times": {"this_property": ["The learned potential PET-OMat, first guess at the structure, which DFT may not use (14 atoms): 8 s on 4 vCPUs (AMD EPYC).", "The learned potential PET-OMat, screening and relaxations of candidate slabs, 5 runs (at most 128 atoms): from 2.9 min (1 face) to 5.6 min (8 faces) on 16 vCPUs, summing to 20 min.", "r²SCAN single point, 12 runs: from 15 s (70 atoms, 9 k-points, cell with vacuum) to 6.8 min (112 atoms, 64 k-points, cell with vacuum) on 16 vCPUs, summing to 23 min.", "r²SCAN single point, 5 runs: from 6 s (14 atoms, 80 k-points) to 24 s (42 atoms, 9 k-points, cell with vacuum) on 4 vCPUs (AMD EPYC), summing to 85 s.", "r²SCAN single point, 4 runs (14 atoms): from 4 s (63 k-points) to 2.6 min (1,260 k-points) on 4 vCPUs, summing to 3.9 min.", "r²SCAN single point (14 atoms, 1,242 k-points): 45 s on 16 vCPUs (AMD EPYC).", "r²SCAN relaxation in a fixed cell, 4 runs (9 k-points, cell with vacuum): from 17 s (42 atoms, 5 steps) to 2.0 min (112 atoms, 8 steps) on 16 vCPUs (AMD EPYC), summing to 3.4 min.", "r²SCAN single point with band energies, 2 runs (9 k-points, cell with vacuum): 29 s (70 atoms, bands at 10 k-points) and 1.9 min (112 atoms, bands at 15 k-points) on 16 vCPUs (AMD EPYC).", "r²SCAN single point with band energies, 2 runs (14 atoms, bands at 1 k-point): 4 s (4×4×4 k-mesh) and 4 s (32 k-points) on 4 vCPUs (AMD EPYC).", "HSE06 single point with band energies (14 atoms, 4×4×4 k-mesh, bands at 1 k-point): 10 s on 16 vCPUs (AMD EPYC).", "HSE06 single point (42 atoms, 4 k-points, cell with vacuum): 23 s on 16 vCPUs (AMD EPYC).", "Together these used 14 vCPU-hours.", "These runs were for 5 cuts of its faces together."]}}